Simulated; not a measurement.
{"formula": "CuZnCoF6", "space_group": "C2/c", "property": "relaxed structure and formation energy", "method": {"name": "r²SCAN+U (U = 2.3 eV on Co)", "program": "dft", "known_error": "On oxides and halides with a U in our tests, it missed measured formation enthalpies by 0.03 eV per atom and volumes by 1% on average. Its competing phases and elements may have used one too. Put on one zero, their energies agreed within 0.13 meV per atom in nine of ten, but about one magnetic run in fifty ended in another state."}, "notes": ["A learned potential took the relaxation's first steps, and DFT finished it. No distortion of lower symmetry was looked for, except any that an order of spins or orbitals brings, so the crystal may be unstable against one.", "The hull is built from a list of measured and predicted phases of these elements, in the same method. Most of those were relaxed by a learned potential and then loosely by DFT, which in a few left the potential's cell as it was.", "The energies of the metals with a U, and of O₂, F₂ and Cl₂, each have a shift that is fitted to measured formation enthalpies.", "In our tests on fluorides of Cr and Co, the method favoured the metal's higher valence by about 0.2 eV per metal atom, which bears on the energy above the hull.", "A label such as F1 counts that element's sites, in the structure's order.", "The formation energy is relative to fcc Cu, hcp Zn, Co's fitted energy and F₂'s fitted energy.", "Our list of phases has no other structure of this formula, so none was compared.", "Its gap is called direct or indirect in the zone of the magnetic cell, which is twice as large as the crystal's primitive cell and folds its bands.", "r²SCAN+U can choose the wrong magnetic order, or give one to a crystal that really has none."], "caution": "Some of these results are doubtful; see the notes after them.", "values": {"formation_energy_eV_per_atom": -2.222, "energy_above_hull_meV_per_atom": 49, "band_gap_eV": 1.14, "gap_is_direct": true, "least_direct_gap_eV": 1.14, "density_g_per_cm3": 4.89, "volume_Å3_per_atom": 11.39, "magnetic_order": "antiferromagnetic", "kind_of_order_is_decided_in_this_method": false, "net_moment_μB_per_formula_unit": 0.0, "dimensions_of_bonding": 3, "is_polar": false, "nearest_neighbours_Å": {"Cu–F": 1.94, "Zn–F": 1.94, "Co–F": 2.0}, "neighbours": {"Cu": "6 F (2 at 1.94, 2 at 1.96 and 2 at 2.27 Å) [CuF₆ octahedron, uneven bonds, angles 86 to 94°]", "Zn": "6 F (2 at 1.94, 2 at 2.08 and 2 at 2.09 Å) [ZnF₆ octahedron, angles 82 to 97°]", "Co": "6 F (2 at 2.00, 2 at 2.03 and 2 at 2.07 Å) [CoF₆ octahedron, angles 85 to 97°]", "F1": "1 Cu at 1.94 Å, 1 Co at 2.07 Å and 1 Zn at 2.09 Å", "F2": "1 Cu at 1.96 Å, 1 Co at 2.03 Å and 1 Zn at 2.08 Å", "F3": "1 Zn at 1.94 Å, 1 Co at 2.00 Å (Zn–F–Co 98°) and 1 Cu at 2.27 Å"}, "shortest_distances_of_other_pairs_Å": {"Zn–Co": 2.97, "Cu–Co": 3.61, "Cu–Zn": 3.67}, "lowest_mixture_of_other_formulas": [{"formula": "CoF2", "space_group": "P4_2/mnm", "share_of_atoms": 0.333, "formation_energy_eV_per_atom": -2.363, "structure_is_from": "the Materials Project"}, {"formula": "CuF2", "space_group": "P2_1/c", "share_of_atoms": 0.333, "formation_energy_eV_per_atom": -1.847, "structure_is_from": "the Materials Project"}, {"formula": "ZnF2", "space_group": "P4_2/mnm", "share_of_atoms": 0.333, "formation_energy_eV_per_atom": -2.605, "structure_is_from": "the Materials Project"}], "energy_above_that_mixture_meV_per_atom": 49}, "structure": {"cell": {"a": 5.088, "b": 9.118, "c": 8.843, "beta": 91.4}, "sites": [["Cu", "4a", 0, 0, 0], ["Zn", "4e", 0, 0.3217, 0.25], ["Co", "4e", 0, 0.653, 0.25], ["F", "8f", 0.1622, 0.1492, 0.3767], ["F", "8f", 0.1791, 0.4908, 0.3724], ["F", "8f", 0.1809, 0.1849, 0.8648]], "relaxed_in": "r²SCAN+U (U = 2.3 eV on Co)", "before_relaxation": {"source": "a calculated one from the Alexandria database", "space_group": "P-31c", "cell": {"a": 5.233, "c": 8.928}, "sites": [["Cu", "2b", 0, 0, 0], ["Zn", "2c", "1/3", "2/3", 0.25], ["Co", "2d", "2/3", "1/3", 0.25], ["F", "12i", 0.0015, 0.335, 0.6283]]}}, "notes_on_the_results": {"notes": ["The crystal's relaxation began in space group P-31c with 18 atoms in the primitive cell, and didn't keep that symmetry.", "Through its 6 F, Cu shares corners with 6 Zn and 6 Co. Through its 6 F, Zn shares edges with 3 Co, and corners with 6 Cu. Through its 6 F, Co shares edges with 3 Zn, and corners with 6 Cu.", "The magnetic order is undecided, since the lowest states are too close to rank with confidence.", "Occupations of the d shells' natural orbitals, out of 1 for each spin, with U = 2.3 eV on Co: Co, majority 1.00 × 3, 0.99 × 2 and minority 1.00 × 2, 0.10, 0.08, 0.03.", "The electrons with a U may settle in several states, and this is the lowest that a search found in this cell.", "The crystal has moments on Cu, which has no U, and in our tests on such compounds the gap in r²SCAN+U was typically a third of HSE06's."]}, "run_times": {"relaxation_and_ground_state": ["The learned potential PET-OMat, first guess at the structure, which DFT may not use (18 atoms): 15 s on 4 vCPUs (AMD EPYC).", "r²SCAN+U single point, 17 runs: from 11 s (18 atoms, 48 k-points, spin-polarised) to 31 s (18 atoms, 144 k-points, spin-polarised, light settings) on 4 vCPUs (AMD EPYC), summing to 5.8 min.", "r²SCAN+U single point, 37 runs (spin-polarised): from 10 s (18 atoms, 108 k-points, light settings) to 95 s (36 atoms, 160 k-points) on 16 vCPUs (AMD EPYC), summing to 21 min.", "r²SCAN+U search for the lowest filling of the orbitals, 3 runs (spin-polarised, light settings): from 32 s (36 atoms, 12 k-points) to 2.7 min (18 atoms, 18 k-points) on 4 vCPUs (AMD EPYC), summing to 4.2 min.", "r²SCAN+U relaxation, 7 runs (spin-polarised): from 17 s (18 atoms, 48 k-points, 6 steps) to 2.1 min (36 atoms, 54 k-points, 12 steps) on 16 vCPUs (AMD EPYC), summing to 7.2 min.", "r²SCAN+U single point, 2 runs (18 atoms, 144 k-points, spin-polarised, light settings): 25 s each on 16 vCPUs (AMD EPYC).", "r²SCAN+U single point with band energies, 2 runs (36 atoms, 160 k-points, spin-polarised): 43 s (bands at 11 k-points) and 62 s (bands at 46 k-points) on 16 vCPUs (AMD EPYC).", "Together these used 9.0 vCPU-hours."]}}